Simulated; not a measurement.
{"film": "amorphous In–Ga oxide (In:Ga = 1:5)", "defect": "one N in place of an O", "series": "N atoms in place of O in amorphous In–Ga oxide (In:Ga = 1:5), from site to site", "method": "Plane-wave PAW DFT in our DFT code, at the one k-point (¼, ¼, ¼) and at the film's own fixed lattice. r²SCAN found the structures, with the middle of a smooth cutoff at 330 eV in the searches and then at 540 eV. HSE06, DD-PBE0 and HISS are single points at those structures, at 510 eV. DD-PBE0 has 1/ε∞ = 0.298 of exact exchange, by the film's calculated ε∞, and HISS is a double range-separated hybrid. An even number of electrons was relaxed without spin, and then tested for a lower magnetic state in r²SCAN, but not in the hybrids. \"HSE06, relaxed\" is no single point, but has each structure converged again in HSE06. At each charge DFT relaxed starting structures about the site. Where a first round of those gave a form of the wanted sort, with an even number of electrons, a learned potential proposed more. The lowest form of that sort was taken, which needn't be the lowest in the cell. Where hops were searched, it then settled, step by step, into any lower minimum that it reaches with its charge kept, either over less than 0.2 eV or, if that minimum is no hop away, by a way no higher than its lowest hop. The film wasn't annealed about it. At −1 it's the ion N³⁻ at the chosen O's site, or within 2.5 Å of it. At 0 that N has one hole, and at +1 it's bonded to a neighbouring O, wherever the two then lie. A lone N with two holes, or one that is bonded to several O, wasn't searched. A single hole counts as trapped if two atoms have at least 0.45 of its spin in r²SCAN, by Hirshfeld's moments. r²SCAN tends to spread a hole, and to distort the film too little about it. It may find none where a hybrid would, and the hybrids' single points may bind one too weakly. That, or a missed form, would make the correlation energy U too low. A formation energy has the Fermi level at the same method's conduction edge, counts N from ½N₂ and O from ½O₂ at rest, and has Kumagai and Oba's correction for a charge's images. A level (q/q′) is the Fermi level at which those charges' lowest forms tie. Unless they say otherwise, levels are counted from the same method's conduction edge in the perfect cell, with its atoms at rest, so a positive one is in the band. The valence edge is that cell's highest filled level, and a level under it means that the holes would rather be in the band. Two charges' forms may lie at different places, and what is calculated from both then includes the energy of that move. The edges are from a 2×2×2 mesh through Γ. Electrons that spread over more than a quarter of the atoms are the band's, and give no value. Atoms' charges and spins, lengths and harmonic wavenumbers are r²SCAN's, the last with all but the defect's own atoms held. A free energy adds the ideal gases, those atoms' modes and an O₂'s spin states, less the chosen O's three modes for each O of the film that those atoms include or replace, and no other change in the film's vibrations or edges. To see whether the glass itself had relaxed, each of r²SCAN's forms was undone and relaxed, which can miss a gain. A form one hop away wasn't, and may include one. It's the end of a hop that was recorded, and others may end lower. In, Ga and Zn count as bonded to O, F or N within 2.65, 2.35 and 2.5 Å, and to Cl within 0.35 more. Two anions are bonded within 2.1 Å, or 2.3 with Cl. A metal's count of O leaves out an added O₂. Its bond to O is broken or made if it passes that length by 0.15 Å on both sides. Coordinates are in Å from the middle of the defect's anions, or from the O that has most of a lone hole, as are a form's distances to the chosen site and to other forms. The film's change leaves out any atom that is added or taken out, with its bonds.", "film's_making": "The film is modelled by 8 cubic, periodic and stoichiometric cells of 180 atoms, with no surface and no hydrogen of their own. A learned potential cooled each from a melt, at 10 K/ps from 1,900 to 700 K, at no pressure. r²SCAN relaxed the cells to zero pressure, though a cube keeps a shear stress of about 1 GPa, and aged them: it put a vacancy (neutral, and +2) or a proton at each O, or a hydride beside each metal atom, relaxed, undid that and relaxed again, and kept any form that was over 0.04 eV lower with no O–O or metal–metal bond. A wider search can still find lower ones. A sputtered or ALD film isn't made so, and its structure may differ.", "known_errors": "At 30 sites of ten such defects in three compositions, r²SCAN's search was repeated with up to twice the starts and other random shakes. Of their 55 forms, 51 kept their energy within 0.05 eV. The other four differed by 0.3 to 0.5 eV (20 to 35% of r²SCAN's mean gap), two each way, so a search can miss a lower form. In cells four times as large, relaxed again in r²SCAN at the lower cutoff and with no new search, 55 formation energies moved by 0.13 eV, and 39 levels by 0.12 (root mean squares; both about 9% of that gap). Those of charged added O, of two holes and of two trapped electrons moved by up to 0.5. At the same structures, 16 r²SCAN levels differed in VASP by 0.04 eV, and 47 formation energies by 0.08 (root mean squares; 3 and 6% of that gap). From each method's conduction edge, 27 two-electron levels of added O, and of N, F or Cl in an O's place, lay on average 0.60 eV higher in r²SCAN than in the RPA with G₀W₀'s edge, and 0.42 higher in HSE06 (20 and 14% of G₀W₀'s gap). DD-PBE0's and HISS's differed from the RPA's by 2 and 4% of it (root mean squares).", "lab_check": "No energy or level of this defect in an amorphous film was compared with a measurement, so those and their trends with composition are unchecked. In crystals, the enthalpies of making Zn₃N₂, GaN and InN from their metals' oxides and N₂, with O₂ given off, were compared with measured ones, at 298 K and with r²SCAN's harmonic modes. HSE06's were 8% too low (0.39 eV for each N; a root mean square), which misses our bar of 0.2 eV, DD-PBE0's 8%, r²SCAN's 6% and HISS's 3%. HSE06's changes between metals were off by 22% of the measured changes, within our bar of 50%. In crystalline ZnO, the (0/−1) level's depth under the conduction edge was compared with a measured optical threshold. HSE06's was 45% too shallow (0.95 eV), which misses our bar of 0.3 eV, r²SCAN's 72%, DD-PBE0's 30% and HISS's 27%, though a threshold can overstate a level's depth. There HSE06 puts most of the neutral form's hole on N, as is observed. The level's change between oxides is unchecked. HSE06's gap of amorphous InGaZnO₄ is 21% under measured ones, and DD-PBE0's and HISS's are 8 to 9% over.", "cell": {"atoms": "In12 Ga60 O108", "side_Å": 12.94, "film's_density_g/cm³": 5.5}, "site": "cell 7, site 94 (Ga3), an O that was chosen at random, apart from its cell's others", "that_O_in_the_perfect_film": {"its_metals_(and_how_many_O_each_has)": "Ga at 1.83 Å (5 O), Ga at 1.95 Å (6 O), Ga at 1.95 Å (5 O)", "Bader_charge_e": -1.33, "electron's_potential_energy_over_the_mean_at_O_eV": 0.34, "atoms_within_3.5_Å_of_it_xyz": "O 0.00 0.00 0.00; Ga -1.00 -1.25 -0.90; Ga -0.69 1.71 0.65; Ga 1.80 0.36 0.67; O 0.95 1.68 1.73; O 0.21 2.72 -0.74; O 2.54 0.62 -1.09; O 0.08 -2.72 -0.84; O -1.87 0.76 2.01; O -2.35 1.59 -0.41; O -0.23 -0.92 -2.87; O 2.27 -1.00 1.91; O -2.04 -2.27 0.83; O -2.84 -1.21 -1.37"}, "cell's_gap_eV": {"r²SCAN": 2.04, "HSE06": 3.14, "DD-PBE0": 4.32, "HISS": 4.13, "HSE06, relaxed": 3.17}, "calculated_static_permittivity_in_the_correction": 11.8, "charges": [{"charge": "+1", "starting_structures": "33", "it_is": "N bonded to an O", "bonds": ["O–N at 1.526 Å"], "its_anions": [{"atom": "O", "its_metals_(and_how_many_O_each_has)": "Ga at 2.00 Å (5 O), In at 2.31 Å (6 O)", "Bader_charge_e": -0.9}, {"atom": "N", "its_metals_(and_how_many_O_each_has)": "Ga at 1.98 Å (4 O), Ga at 1.99 Å (4 O), Ga at 2.06 Å (4 O)", "Bader_charge_e": -0.91}], "from_the_chosen_site_Å": 1.25, "film's_change": {"furthest_move": "O by 1.52 Å", "move_over_0.5_Å": "2 O and 1 Ga", "bonds_broken": "1 In–O and 4 Ga–O", "bonds_made": "1 Ga–O"}, "atoms_within_3.5_Å_xyz": "O 0.02 0.51 -0.57; N -0.02 -0.51 0.57; Ga -0.84 0.82 1.78; Ga -0.98 -2.12 -0.08; Ga 1.83 -0.40 1.46; Ga -0.47 -0.08 -2.41; O -2.42 0.81 0.59; O 2.65 -0.32 -0.31; O -0.18 -1.90 -1.94; O 1.05 1.17 2.25; In 1.89 1.63 -1.32; O 1.41 0.12 -2.87; O -1.56 1.48 -2.41; Ga -2.55 1.96 -0.85; In 2.19 -1.79 -1.83", "its_own_atoms'_wavenumbers_cm⁻¹": [779, 681, 547, 402, 355, 326], "highest_filled_Kohn–Sham_level,_where_it's_over_the_valence_edge_and_lies_at_the_defect,_from_the_conduction_edge_eV": {"HISS": -3.95, "HSE06, relaxed": -2.95}, "formation_energy_eV": {"r²SCAN": 5.4, "HSE06": 5.61, "DD-PBE0": 6.19, "HISS": 6.33, "HSE06, relaxed": 5.62}, "of_which_the_images'_correction_in_r²SCAN_eV": 0.1, "to_add_for_a_free_energy_eV": {"against": "1 bar of N₂ and 0.2 bar of O₂", "100 °C": -0.05}}, {"charge": "0", "starting_structures": "7, of which 1 shared their charge with a band, or had no bond to hold it", "its_anions": [{"atom": "N", "its_metals_(and_how_many_O_each_has)": "Ga at 1.90 Å (4 O), Ga at 1.97 Å (5 O), Ga at 1.98 Å (4 O)", "Bader_charge_e": -1.17, "spin": 0.8}], "atoms_with_at_least_0.1_of_the_hole's_spin": [{"atom": "N", "its_metals_(and_how_many_O_each_has)": "Ga at 1.90 Å (4 O), Ga at 1.97 Å (5 O), Ga at 1.98 Å (4 O)", "Bader_charge_e": -1.17, "spin": 0.8, "is_the_defect's_own_atom": true}], "from_the_chosen_site_Å": 0.02, "film's_change": {"furthest_move": "O by 0.08 Å"}, "atoms_within_3.5_Å_xyz": "N 0.00 0.00 0.00; Ga -1.02 -1.28 -0.96; Ga -0.70 1.73 0.65; Ga 1.82 0.38 0.69; O 0.98 1.74 1.72; O 0.19 2.71 -0.77; O -1.86 0.75 2.02; O 2.54 0.63 -1.11; O 0.05 -2.76 -0.86; O -2.38 1.61 -0.41; O -0.25 -0.93 -2.89; O 2.27 -0.97 1.96; O -2.05 -2.27 0.81; O -2.86 -1.23 -1.40", "formation_energy_eV": {"r²SCAN": 4.5, "HSE06": 4.56, "DD-PBE0": 4.56, "HISS": 4.61, "HSE06, relaxed": 4.56}}, {"charge": "−1", "starting_structures": "24", "it_is": "a nitride ion", "its_anions": [{"atom": "N", "its_metals_(and_how_many_O_each_has)": "Ga at 1.80 Å (4 O), Ga at 1.88 Å (4 O), Ga at 1.89 Å (5 O)", "Bader_charge_e": -1.63}], "from_the_chosen_site_Å": 0.09, "film's_change": {"furthest_move": "O by 0.12 Å"}, "atoms_within_3.5_Å_xyz": "N 0.00 0.00 0.00; Ga -1.01 -1.26 -0.78; Ga 1.71 0.29 0.72; Ga -0.70 1.64 0.64; O 0.96 1.72 1.78; O 0.15 2.75 -0.71; O 2.59 0.61 -1.07; O -2.43 1.57 -0.35; O -0.03 -2.82 -0.78; O -1.97 0.72 2.09; O -0.24 -1.01 -2.88; O 2.23 -1.01 2.03; O -2.13 -2.35 0.91; O -2.86 -1.29 -1.33; In 2.08 -0.86 -2.56", "its_own_atoms'_wavenumbers_cm⁻¹": [890, 611, 251], "highest_filled_Kohn–Sham_level,_where_it's_over_the_valence_edge_and_lies_at_the_defect,_from_the_conduction_edge_eV": {"r²SCAN": -0.36, "HSE06": -1.21, "DD-PBE0": -2.32, "HISS": -1.98, "HSE06, relaxed": -1.29}, "formation_energy_eV": {"r²SCAN": 4.31, "HSE06": 4.06, "DD-PBE0": 3.6, "HISS": 3.84, "HSE06, relaxed": 4.03}, "of_which_the_images'_correction_in_r²SCAN_eV": 0.13, "to_add_for_a_free_energy_eV": {"against": "1 bar of N₂ and 0.2 bar of O₂", "100 °C": -0.05}}], "between_the_charges'_forms_in_r²SCAN_Å": {"+1 and 0": 1.3, "+1 and −1": 1.2, "0 and −1": 0.1}, "levels_from_the_conduction_edge_eV": {"(+1/−1)": {"r²SCAN": -0.55, "HSE06": -0.77, "DD-PBE0": -1.29, "HISS": -1.24, "HSE06, relaxed": -0.8}, "(+1/0)": {"r²SCAN": -0.89, "HSE06": -1.05, "DD-PBE0": -1.63, "HISS": -1.71, "HSE06, relaxed": -1.06}, "(0/−1)": {"r²SCAN": -0.2, "HSE06": -0.49, "DD-PBE0": -0.95, "HISS": -0.77, "HSE06, relaxed": -0.53}}, "those_levels_over_the_valence_edge_eV": {"(+1/−1)": {"r²SCAN": 1.5, "HSE06": 2.37, "DD-PBE0": 3.03, "HISS": 2.88, "HSE06, relaxed": 2.37}, "(+1/0)": {"r²SCAN": 1.15, "HSE06": 2.09, "DD-PBE0": 2.69, "HISS": 2.41, "HSE06, relaxed": 2.11}, "(0/−1)": {"r²SCAN": 1.84, "HSE06": 2.64, "DD-PBE0": 3.37, "HISS": 3.35, "HSE06, relaxed": 2.64}}, "correlation_energy_U,_the_second_electron's_level_less_the_first's_eV": {"r²SCAN": 0.7, "HSE06": 0.55, "DD-PBE0": 0.68, "HISS": 0.94, "HSE06, relaxed": 0.53}, "stablest_of_these_charges_at_the_conduction_edge,_before_any_hop": {"r²SCAN": "−1", "HSE06": "−1", "DD-PBE0": "−1", "HISS": "−1", "HSE06, relaxed": "−1"}, "those_methods_agree_on_it": true, "formation_energy_of_this_site's_bare_vacancy,_before_any_settling_elsewhere,_by_charge_eV": {"+2": {"r²SCAN": 4.06, "HSE06": 4.29, "DD-PBE0": 5.29, "HISS": 5.17, "HSE06, relaxed": 4.35}, "0": {"r²SCAN": 4.5, "HSE06": 4.29, "DD-PBE0": 4.37, "HISS": 4.67, "HSE06, relaxed": 4.29}}, "energy_of_filling_it_from_½N₂,_with_electrons_at_the_conduction_edge_eV": {"from charge 0 to −1": {"r²SCAN": -0.2, "HSE06": -0.22, "DD-PBE0": -0.77, "HISS": -0.83, "HSE06, relaxed": -0.26}, "from charge +2 to −1": {"r²SCAN": 0.24, "HSE06": -0.22, "DD-PBE0": -1.69, "HISS": -1.33, "HSE06, relaxed": -0.32}}, "note_on_the_runs": "A run of rough relaxations has up to four, with the time of all and the steps of the longest.", "run_times": ["rough r²SCAN relaxations of a search, in our DFT code, 32 runs (180 atoms): 75 to 3,144 s each on 4 vCPUs (AMD EPYC, Intel Xeon).", "relaxations with a learned potential, and not DFT, 2 runs (180 atoms): 6 to 7 s each on one shared H100.", "r²SCAN relaxation and single point, in our DFT code, 3 runs (180 atoms): 209 to 322 s each on 8 vCPUs (AMD EPYC).", "single points in HSE06, DD-PBE0, HISS, with the search for lower states, in our DFT code, 3 runs (180 atoms): 42 to 93 s each on one H100.", "HSE06 relaxation and single point, in our DFT code, 3 runs (180 atoms): 23 to 60 s each on one H100.", "r²SCAN force constants by finite differences, in our DFT code, 3 runs (180 atoms): 273 to 504 s each on 8 vCPUs (AMD EPYC, Intel Xeon).", "the molecule N₂ in each method, with its modes, in our DFT code (2 atoms): 297 s on 8 vCPUs (AMD EPYC).", "the molecule O₂ in each method, in our DFT code (2 atoms): 52 s on one H200.", "rough r²SCAN relaxations of a search, in our DFT code (180 atoms): 9 s on one H200.", "r²SCAN relaxation and single point, in our DFT code (180 atoms): 15 s on one H200.", "single points in HSE06, DD-PBE0, HISS, with the search for lower states, in our DFT code (180 atoms): 36 s on one H200.", "HSE06 relaxation and single point, in our DFT code (180 atoms): 20 s on one H200.", "single points in r²SCAN, HSE06, DD-PBE0, HISS, with the search for lower states, in our DFT code (180 atoms): 120 s on one H200.", "single points in HSE06, with the search for lower states, in our DFT code (180 atoms): 35 s on one H200."]}